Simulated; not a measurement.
{"series": "P in place of the X (X is the site's own atom), at the dangling bond that H110 leaves in a stack of SiO₂ on Si(001) (model 3), and in stacks of the same bonding, by the channel's share of Ge", "what_changes": "the channel's share of Ge", "about": "These values are gathered from the members' own records, and the series may have further members that aren't given here. A pair of members is compared in the methods that have both. The methods disagree on it if two put it in opposite orders, each by more than any stated margin, and it's otherwise too close to tell if one is within that margin. Signs are counted likewise. A percentage is null where the mean size is within the margin. Agreement between methods doesn't show that they're right.", "quantities": [{"quantity": "the energy that passivation takes up, in eV, with atoms exchanged with their elements and the Fermi level at mid-gap in the material that each member names", "methods_and_checks": [{"for": ["25%: a dangling bond on Si, backed by three Si, with Si₀.₇₅Ge₀.₂₅"], "about": "Plane-wave PAW DFT, with waves that fade out about a cutoff of 510 eV and end at 561, the one k-point (¼, ¼, ¼) and 0.01 eV of Gaussian smearing. The meta-GGA r²SCAN and the screened hybrid HSE06 each relaxed all the atoms, at a fixed lattice. The learned potential PET-MAD proposed the forms. Each defect is in its lowest held charge, and a group such as OH is whole unless a note says otherwise. A layer's band edges are calculated apart, in the same functional on a k-mesh, and lined up by the potential at its inner atoms. They are the bulk material's, and lack a thin layer's confinement, though a monolayer's are those of the lone sheet. A crystal's have r²SCAN's shift from spin–orbit coupling, which nothing else has, and a glass's lie in the tails of its bands. Against 10 measured activation energies of H₂'s reaction with dangling bonds and of the H's loss, with zero-point terms, HSE06 was 0.35 eV off on average (16% of their size). That missed our marks, but beat predicting no change between like cases. The others' mean misses were: HISS 0.36 eV (17%), r²SCAN 0.39 eV (18%). At the Si and Ge of a channel, its barriers counted from H₂ in the gas were on average 0.33 eV too low (21%), and its energies to free an H atom 0.48 eV too high (18%). Some of the measured barriers count from H₂ dissolved in the oxide, which could move that first error by 0.1 eV (6%) either way. Those are all in Si, SiGe, SiC or SiO₂, and no other material's, passivant's or step's energy was checked. r²SCAN's anharmonic X–H stretches were on average 2.6% from 12 measured ones, some of them on free surfaces. That failed our check, as it did no better between like cases than predicting no change. Against 10 measured levels of dangling bonds at Si and SiC under SiO₂, HSE06 was 0.58 eV off on average (28% of the gap). That failed our check, as it did no better between like cases than predicting no change. On Si its +1/0 levels were on average 0.31 eV too low (28%), and its 0/−1 levels 0.13 eV too high (12%). On SiC those of a C adatom over a second-layer C, which may not be the measured centre, were 2.01 eV too high (62%). Against 46 measured levels of main-group defects in bulk crystals, placed in the middle of such stacks' channels, HSE06 gave a value for 43, and was 0.13 eV off on average (7% of the gap). That missed our marks, but beat predicting no change between like cases. Against 24 measured levels of transition metals placed likewise, HSE06 was 0.18 eV off on average (13% of the gap). That passed our check. Against 9 measured levels in insulators, which are less surely assigned, HSE06 gave a value for 7, and was 0.54 eV off on average (8% of the insulator's calculated gap), mostly too low. That missed our marks, but beat predicting no change between like cases. Against 36 measured valence offsets at insulators, HSE06 was 0.73 eV off on average (36% of their size), mostly too low. That missed our marks, but beat predicting no change between like cases. HSE06's isotropic hyperfine couplings were a median of 22% from 9 measured ones. That missed our marks, but beat predicting no change between like cases. On SiO₂ on strained Si₀.₇₅Ge₀.₂₅(001): The disorder of so small a cell leaves a built-in field of about 0.5 V/nm in the film, in HSE06, which shifts its levels with depth. The alloy's order has two planes of pure Si and two of half Ge in turn, which a trend with depth will follow. The three planes beside interface 2 have no Ge."}, {"for": ["50%: a dangling bond on Si, backed by two Si and one Ge, with Si₀.₅Ge₀.₅"], "about": "Plane-wave PAW DFT, with waves that fade out about a cutoff of 510 eV and end at 561, the one k-point (¼, ¼, ¼) and 0.01 eV of Gaussian smearing. The meta-GGA r²SCAN and the screened hybrid HSE06 each relaxed all the atoms, at a fixed lattice. The learned potential PET-MAD proposed the forms. Each defect is in its lowest held charge, and a group such as OH is whole unless a note says otherwise. A layer's band edges are calculated apart, in the same functional on a k-mesh, and lined up by the potential at its inner atoms. They are the bulk material's, and lack a thin layer's confinement, though a monolayer's are those of the lone sheet. A crystal's have r²SCAN's shift from spin–orbit coupling, which nothing else has, and a glass's lie in the tails of its bands. Against 10 measured activation energies of H₂'s reaction with dangling bonds and of the H's loss, with zero-point terms, HSE06 was 0.35 eV off on average (16% of their size). That missed our marks, but beat predicting no change between like cases. The others' mean misses were: HISS 0.36 eV (17%), r²SCAN 0.39 eV (18%). At the Si and Ge of a channel, its barriers counted from H₂ in the gas were on average 0.33 eV too low (21%), and its energies to free an H atom 0.48 eV too high (18%). Some of the measured barriers count from H₂ dissolved in the oxide, which could move that first error by 0.1 eV (6%) either way. Those are all in Si, SiGe, SiC or SiO₂, and no other material's, passivant's or step's energy was checked. r²SCAN's anharmonic X–H stretches were on average 2.6% from 12 measured ones, some of them on free surfaces. That failed our check, as it did no better between like cases than predicting no change. Against 10 measured levels of dangling bonds at Si and SiC under SiO₂, HSE06 was 0.58 eV off on average (28% of the gap). That failed our check, as it did no better between like cases than predicting no change. On Si its +1/0 levels were on average 0.31 eV too low (28%), and its 0/−1 levels 0.13 eV too high (12%). On SiC those of a C adatom over a second-layer C, which may not be the measured centre, were 2.01 eV too high (62%). Against 46 measured levels of main-group defects in bulk crystals, placed in the middle of such stacks' channels, HSE06 gave a value for 43, and was 0.13 eV off on average (7% of the gap). That missed our marks, but beat predicting no change between like cases. Against 24 measured levels of transition metals placed likewise, HSE06 was 0.18 eV off on average (13% of the gap). That passed our check. Against 9 measured levels in insulators, which are less surely assigned, HSE06 gave a value for 7, and was 0.54 eV off on average (8% of the insulator's calculated gap), mostly too low. That missed our marks, but beat predicting no change between like cases. Against 36 measured valence offsets at insulators, HSE06 was 0.73 eV off on average (36% of their size), mostly too low. That missed our marks, but beat predicting no change between like cases. HSE06's isotropic hyperfine couplings were a median of 22% from 9 measured ones. That missed our marks, but beat predicting no change between like cases. For SiO₂ on strained Si₀.₅Ge₀.₅(001), the HSE06 barrier for electrons from Si₀.₅Ge₀.₅ into amorphous SiO₂, as a mean over its interfaces, is 0.70 eV (23%) under one laboratory's measurement. On SiO₂ on strained Si₀.₅Ge₀.₅(001): The disorder of so small a cell leaves a built-in field of about 0.5 V/nm in the film, in HSE06, which shifts its levels with depth."}], "members": [{"member": "25%: a dangling bond on Si, backed by three Si, with Si₀.₇₅Ge₀.₂₅", "HSE06": -1.3, "HISS": -1.3, "r²SCAN": -1.27}, {"member": "50%: a dangling bond on Si, backed by two Si and one Ge, with Si₀.₅Ge₀.₅", "HSE06": -1.3, "HISS": -1.28, "r²SCAN": -1.25}], "agreement": {"margin": 0.05, "all methods": {"on_each_member's_sign": {"agree": 2, "disagree": 0}, "on_each_pair's_order": {"agree": 0, "disagree": 0, "too_close_to_tell": 1}}, "HISS against HSE06": {"on_each_member's_sign": {"agree": 2, "disagree": 0}, "on_each_pair's_order": {"agree": 0, "disagree": 0, "too_close_to_tell": 1}, "mean_difference": 0.01, "mean_absolute_difference_as_percent_of_the_mean_size": 0.8, "mean_absolute_difference_in_changes_between_members_as_percent_of_their_mean_size": null}, "r²SCAN against HSE06": {"on_each_member's_sign": {"agree": 2, "disagree": 0}, "on_each_pair's_order": {"agree": 0, "disagree": 0, "too_close_to_tell": 1}, "mean_difference": 0.04, "mean_absolute_difference_as_percent_of_the_mean_size": 3.1, "mean_absolute_difference_in_changes_between_members_as_percent_of_their_mean_size": null}}}]}